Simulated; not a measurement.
{"formula": "Ca2RhPd3Sb4", "space_group": "P-4m2", "property": "Mössbauer parameters", "of": {"nucleus": "121Sb"}, "method": {"name": "r²SCAN", "program": "dft", "known_error": "In our tests its isomer shifts missed 16 measured ones by 0.5 mm/s on average, and its quadrupole couplings missed 83 measured ones of various elements, three of them Sb's, by 10% in the median."}, "notes": ["The parameters are for atoms at rest. Velocities are for the γ ray of 37.13 keV. The coupling is eQVzz, for the ground level's tabulated quadrupole moment Q of −543 mb (Stone, IAEA, INDC(NDS)-0833, 2021). A site's number counts its element's sites in the structure's order.", "The isomer shift is against InSb, from the density at the nucleus by a straight line that is fitted to the measured shifts of 16 sites. In our tests that line put InSb itself at +0.47 mm/s, and not at zero. How well it ranks similar crystals hasn't been tested.", "Spin–orbit coupling is left out, which can move the gradients at and beside Sb. In our tests it moved some heavy elements' by next to nothing, and Bi's in Bi₂Se₃ by over half."], "values": {"sites": {"Sb1": {"isomer_shift_mm_per_s": -1.0, "quadrupole_coupling_mm_per_s": 7.95, "Vzz_1e21_V_per_m2": -18.1, "asymmetry": 0, "Vzz_axis": "along c"}, "Sb2": {"isomer_shift_mm_per_s": -1.01, "quadrupole_coupling_mm_per_s": 7.98, "Vzz_1e21_V_per_m2": -18.2, "asymmetry": 0, "Vzz_axis": "along c"}, "Sb3": {"isomer_shift_mm_per_s": 1.91, "quadrupole_coupling_mm_per_s": -1.3, "Vzz_1e21_V_per_m2": 2.96, "asymmetry": 0.59, "Vzz_axis": "at right angles to c"}}, "mean_isomer_shift_mm_per_s": 0.45}, "structure": {"cell": {"a": 4.549, "c": 10.81}, "sites": [["Ca", "2g", 0, 0.5, 0.2372], ["Rh", "1a", 0, 0, 0], ["Pd", "1b", 0.5, 0.5, 0], ["Pd", "2g", 0, 0.5, 0.6359], ["Sb", "1c", 0.5, 0.5, 0.5], ["Sb", "1d", 0, 0, 0.5], ["Sb", "2g", 0, 0.5, 0.8753]], "relaxed_in": "r²SCAN", "starting_structure": "a calculated one from the Alexandria database"}, "ground_state": {"method": "r²SCAN", "program": "dft", "energy_above_hull_meV_per_atom": 79, "magnetic_order": "none"}, "notes_on_the_results": {"notes": ["By Löwdin's projections, Sb1's valence shell holds 1.68 s and 3.45 p electrons, of which the p orbital along the axis of Vzz holds 1.33 electrons, and the two across it 1.06 each on average; Sb2's valence shell holds 1.68 s and 3.45 p electrons, of which the p orbital along the axis of Vzz holds 1.34 electrons, and the two across it 1.06 each on average; Sb3's valence shell holds 1.54 s and 3.62 p electrons, of which the p orbital along the axis of Vzz holds 1.23 electrons, and the two across it 1.20 each on average. These counts move charge from anions to cations, so they compare only between sites with like neighbours, and to about 0.03 electron. In our tests such counts followed large changes of a gradient, but not always those of about 10%. In a few test crystals an s electron was worth about −19 mm/s of shift, and a p electron +1."]}, "run_times": {"this_property": ["r²SCAN single point with electric field gradients (10 atoms, 1,690 k-points): 25 s on 16 vCPUs (AMD EPYC).", "r²SCAN single point with electric field gradients (10 atoms, 784 k-points): 53 s on 4 vCPUs (AMD EPYC).", "r²SCAN single point (10 atoms, 384 k-points): 53 s on 4 vCPUs (AMD EPYC).", "Together these used 14 vCPU-minutes."]}}